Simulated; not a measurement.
{"formula": "GaTiSe3", "space_group": "Pnma", "property": "relaxed structure and formation energy", "method": {"name": "r²SCAN+rVV10", "program": "dft"}, "notes": ["A learned potential took the relaxation's first steps, and DFT finished it. No distortion of lower symmetry was looked for, except any that an order of spins or orbitals brings, so the crystal may be unstable against one.", "The hull is built from a list of measured and predicted phases of these elements, in the same method. Most of those were relaxed by a learned potential and then loosely by DFT, which in a few left the potential's cell as it was.", "In our tests the cohesive energies of 22 transition metals missed by 0.4 eV per atom on average, and a compound carries its elements' errors in proportion.", "A label such as Se1 counts that element's sites, in the structure's order.", "Our list of phases has no other structure of this formula, so none was compared.", "r²SCAN+rVV10 can choose the wrong magnetic order, or give one to a crystal that really has none."], "caution": "Some of these results are doubtful; see the notes after them.", "values": {"formation_energy_eV_per_atom": -0.995, "energy_above_hull_meV_per_atom": 58, "cohesive_energy_eV_per_atom": 4.21, "band_gap_eV": 0.08, "gap_is_direct": false, "least_direct_gap_eV": 0.11, "density_g_per_cm3": 4.85, "volume_Å3_per_atom": 24.27, "magnetic_order": "antiferromagnetic", "kind_of_order_is_decided_in_this_method": true, "net_moment_μB_per_formula_unit": 0.0, "dimensions_of_bonding": 3, "is_polar": false, "nearest_neighbours_Å": {"Ga–Se": 2.38, "Ti–Se": 2.53}, "neighbours": {"Ga": "4 Se (1 at 2.38, 2 at 2.39 and 1 at 2.45 Å) [GaSe₄ tetrahedron, angles 103 to 115°]", "Ti": "6 Se at 2.53 to 2.79 Å [TiSe₆ octahedron, uneven bonds, angles 87 to 94°]", "Se1": "1 Ga at 2.38 Å and 2 Ti at 2.62 Å", "Se2": "1 Ga at 2.45 Å and 3 Ti (1 at 2.53 and 2 at 2.59 Å)", "Se3": "2 Ga at 2.39 Å (103° apart) and 1 Ti at 2.79 Å"}, "shortest_distances_of_other_pairs_Å": {"Ga–Ti": 3.33, "Ti–Ti": 3.48, "Ga–Ga": 3.72}, "lowest_mixture_of_other_formulas": [{"formula": "TiSe2", "space_group": "P-3m1", "share_of_atoms": 0.6, "formation_energy_eV_per_atom": -1.304, "structure_is_from": "the Materials Project"}, {"formula": "GaSe", "space_group": "R3m", "share_of_atoms": 0.4, "formation_energy_eV_per_atom": -0.676, "structure_is_from": "the Materials Project"}], "energy_above_that_mixture_meV_per_atom": 58}, "structure": {"cell": {"a": 10.404, "b": 3.723, "c": 12.531}, "sites": [["Ga", "4c", 0.2081, 0.25, 0.2106], ["Ti", "4c", 0.4213, 0.25, 0.9025], ["Se", "4c", 0.2551, 0.25, 0.3961], ["Se", "4c", 0.4055, 0.25, 0.1043], ["Se", "4c", 0.4303, 0.25, 0.6798]], "relaxed_in": "r²SCAN+rVV10", "before_relaxation": {"source": "a calculated one from the Open Quantum Materials Database", "space_group": "Pnma", "cell": {"a": 10.639, "b": 3.73, "c": 12.708}, "sites": [["Ga", "4c", 0.2174, 0.25, 0.2185], ["Ti", "4c", 0.4186, 0.25, 0.9051], ["Se", "4c", 0.255, 0.25, 0.4052], ["Se", "4c", 0.4112, 0.25, 0.1053], ["Se", "4c", 0.4226, 0.25, 0.6885]]}}, "notes_on_the_results": {"notes": ["Through its 4 Se, Ga shares edges with 2 Ti, and corners with 2 Ga (Ga–Se–Ga 103°) and 3 Ti. Through its 6 Se, Ti shares edges with 2 Ga and 4 Ti, and corners with 3 Ga.", "The formation energy is relative to α-Ga, ω-Ti (lower in r²SCAN+rVV10 than its usual form) and trigonal Se.", "The band gap is indirect, from a point near k = (0.39, 0.06, 0.03) to a point near k = (0.02, 0.07, 0.48). The least direct gap lies at a point near k = (0, 0.06, 0.5). Here k is in the reciprocal axes of the conventional cell.", "Calculated moments can open a gap as narrow as this crystal's in one that is really a metal, as r²SCAN's do in TaSe₂, though a real gap may also be wider."], "on_the_method": {"known_error": "On compounds with a large volume per atom in our tests, it missed measured formation enthalpies by 0.06 eV per atom and volumes by 1.7% on average. Its competing phases and elements may have used any of our builds. Put on one zero, their energies agreed within 0.13 meV per atom in nine of ten, but about one magnetic run in fifty ended in another state."}}, "run_times": {"relaxation_and_ground_state": ["The learned potential PET-MAD, first guess at the structure, which DFT may not use (20 atoms): 10 s on 4 vCPUs (AMD EPYC).", "r²SCAN+rVV10 single point (20 atoms, 20 k-points, spin-polarised): 28 s on 4 vCPUs (AMD EPYC).", "r²SCAN+rVV10 single point, 15 runs: from 10 s (20 atoms, 84 k-points, light settings) to 51 s (40 atoms, 54 k-points, spin-polarised, light settings) on 16 vCPUs (AMD EPYC), summing to 7.1 min.", "r²SCAN+rVV10 relaxation, 2 runs (20 atoms, spin-polarised): 41 s (48 k-points, 6 steps) and 48 s (84 k-points, 7 steps) on 16 vCPUs (AMD EPYC).", "r²SCAN+rVV10 single point (20 atoms, 84 k-points, spin-polarised, light settings): 3.0 min on 16 vCPUs (AMD EPYC).", "r²SCAN+rVV10 single point with band energies, 4 runs (20 atoms, 84 k-points, spin-polarised): from 42 s (bands at 45 k-points) to 52 s (bands at 97 k-points) on 16 vCPUs (AMD EPYC), summing to 3.2 min.", "Together these used 4.0 vCPU-hours."]}}